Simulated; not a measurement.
{"formula": "TlAlSe2", "space_group": "I4/mcm", "property": "lattice thermal conductivity", "of": {"temperature_K": 300}, "method": {"name": "the phonons' Boltzmann equation with three-phonon, four-phonon and isotope scattering, and wave-like tunnelling between branches, on forces from r²SCAN+rVV10", "program": "The DFT code, phono3py 4.13 and FourPhonon 1.3, with our own scripts for the force constants", "known_error": "In our tests near 300 K, some in PBEsol, crystals that were too anharmonic for this method or had imaginary modes came out at 0.3 to 4 times the measured value."}, "notes": ["Wavevectors q are in the reciprocal axes of the conventional cell. After ≡ comes the shortest equivalent one.", "The vibrations are calculated without spin–orbit coupling, which can shift them with such heavy atoms.", "The remaining notes are on the crystal's structure and ground state.", "The measured crystal that matches it was made under high pressure, and may be only metastable at normal pressure.", "Without spin–orbit coupling, a narrow gap in r²SCAN+rVV10 of a compound of Sb, Te, Hg or Tl can be too wide as well as too narrow.", "With spin–orbit coupling a gap in r²SCAN+rVV10 is usually too narrow, so it needn't be nearer the real one than the gap without."], "caution": "Some of these results are doubtful; see the notes after them.", "values": {"conductivity_W_per_m_K": null}, "structure": {"cell": {"a": 8.073, "c": 6.348}, "sites": [["Tl", "4a", 0, 0, 0.25], ["Al", "4b", 0, 0.5, 0.25], ["Se", "8h", 0.1593, 0.6593, 0]], "relaxed_in": "r²SCAN+rVV10", "starting_structure": "a calculated one from the Materials Project"}, "ground_state": {"method": "r²SCAN+rVV10", "program": "dft", "energy_above_hull_meV_per_atom": 0, "magnetic_order": "none"}, "notes_on_the_results": {"notes": ["The conductivity isn't settled, since at 300 K the calculated widths of its phonons are on average 19.8% of their frequencies, counting none as over 100%, and we trust this perturbation theory only up to 8%. Without four-phonon scattering, whose calculated rates are unsure once they are so high, the mean width would be 8.8%. The fitted force constants give no imaginary phonon.", "The solution itself came to 0.62 W/(m K), as a mean over directions. That and the figures below may be far off, and count as no values. In our tests, crystals that were too anharmonic mostly came out at 0.4 to 0.9 times their measured conductivities, but CuI at 4 times. The force constants were fitted to the forces in 90 randomly displaced supercells, with Born charges found by perturbation theory with r²SCAN.", "By direction, the solution came to 0.15 W/(m K) in the plane of a and b, and 1.57 along c.", "The heat capacity is 1.50 MJ/(m³ K). In displacements as large as classical thermal motion's, the cubic forces are 18% of the harmonic ones. The strongest bonds set that figure, which says little of a loosely held atom. Over all the modes, most of which carry little heat, the phonons' widths are on average 19.8% of their frequencies, and would be 8.8% without four-phonon scattering. Four-phonon collisions make 31% of the scattering of those that carry the heat.", "Half of the heat is carried by phonons below 131 cm⁻¹, and nine tenths below 355, in a spectrum that reaches 414 and whose widest gap runs from 208 to 287. Half is carried by free paths of over 1.9 nm, in modes that hold 5.7% of the heat capacity. Half is carried by phonons that are faster than 2.0 km/s, and half by those that live longer than 1.00 ps. These medians follow whichever modes still carry the heat, so more scattering can raise them. Those figures are of the mean over directions. In the worst one, half of the heat is carried by modes that hold 3.8% of the heat capacity, and the carriers' velocities have a median component that way of 0.59 km/s, and their lifetimes a median of 0.85 ps. In the best, those are 4.7%, 2.0 km/s and 1.0 ps.", "By frequency, in steps of 50 cm⁻¹ from zero, the shares of the heat are 13, 21, 28, 22, 0, 0, 4 and 10%, with 2% above 400. By branch, counted from the lowest at each wavevector, the first 6 carry 0, 1, 2, 2, 9 and 5%, and the other 18 together 82%.", "These are the 8 modes with the largest shares of the heat on this mesh of 1,078 wavevectors, each with its number of equivalent wavevectors, its frequency, speed and lifetime, and their joint share: branch 5 at q = (1/7, 0, 1/11), ×8, 23 cm⁻¹, 2.7 km/s, 4.1 ps, 1.4%; branch 16 at q = (4/7, 1/7, 2/11), ×16, 157 cm⁻¹, 2.0 km/s, 4.2 ps, 1.1%; branch 16 at q = (4/7, 2/7, 2/11), ×16, 156 cm⁻¹, 2.1 km/s, 3.9 ps, 1.0%; branch 16 at q = (2/7, 1/7, 2/11), ×16, 154 cm⁻¹, 2.2 km/s, 3.1 ps, 0.9%; branch 16 at q = (3/7, 1/7, 2/11), ×16, 155 cm⁻¹, 2.1 km/s, 3.1 ps, 0.9%; branch 16 at q = (3/7, 2/7, 2/11), ×16, 155 cm⁻¹, 2.1 km/s, 3.0 ps, 0.9%; branch 16 at q = (5/7, 1/7, 3/11), ×16, 149 cm⁻¹, 2.2 km/s, 2.7 ps, 0.9%; branch 16 at q = (4/7, 1/7, 3/11), ×16, 147 cm⁻¹, 2.3 km/s, 2.4 ps, 0.8%. The modes nearest Γ also stand for the longer waves that the mesh misses, so their shares, and those of the lowest frequencies, depend on the mesh. The four-phonon rates are sampled at random, so the lifetime and share of a mode that is scattered mostly that way can be far off.", "It would be 82% higher without four-phonon scattering, 1% higher with one isotope of each element, and 2% lower by relaxation times, which treat every collision as resisting the flow. The rise without four-phonon scattering is more than those collisions' share suggests, partly since it rests on modes with little other scattering, which are sampled coarsely. Tunnelling between modes gives 20% of it, or 0.13 W/(m K), which is left out of the shares of the heat above. In grains of 100 nm, whose walls scatter every phonon, it is 0.61 W/(m K), or 98% as much. That includes 0.13 W/(m K) of tunnelling, which was calculated again with the walls' scattering added to the modes' widths. Of the heat in those grains, tunnelling aside, half is carried below 130 cm⁻¹ and nine tenths below 356, and the lowest three branches carry 3%. With tunnelling, the conductivity within such a grain is 0.15 W/(m K) along a, 0.15 along b and 1.53 along c. Tunnelling isn't calculated again for the mean values without four-phonon scattering and with one isotope of each element, but is held at 0.13 W/(m K).", "By the fitted force constants, the lowest optical mode at Γ is 12 cm⁻¹, moving the atoms mostly perpendicular to c, with 100% of its kinetic energy on Tl; and the lowest mode of the waves that double the cell, at the zone-boundary point q = (0, 0, 1) ≡ (1, 0, 0), is 7 cm⁻¹, moving the atoms mostly perpendicular to c, with 99% of its kinetic energy on Tl. Under 40 cm⁻¹ the fit can be off by tens of cm⁻¹, and can hide a weak instability. A mode can be low because its atoms are heavy, so these shares needn't show which atom is held most loosely.", "At 300 K its phonons are strongly damped. Heat then also shifts their frequencies, which is left out, and can change the value by a third or more.", "In its harmonic spectrum, by frozen waves, a mode at Γ or on the zone's boundary is too soft, beside the calculation's noise, to be sure of its frequency or that it's real."]}, "run_times": {"this_property": ["Drawing of randomly displaced supercells: 1 s on 4 vCPUs (Intel Xeon).", "r²SCAN+rVV10 single point, 76 runs: from 6 s (40 atoms, 6 k-points) to 26 s (40 atoms, 18 k-points) on 16 vCPUs (AMD EPYC), summing to 17 min.", "r²SCAN+rVV10 single point, 18 runs: from 18 s (40 atoms, 4 k-points) to 33 s (24 atoms, 12 k-points) on 4 vCPUs (AMD EPYC), summing to 7.7 min.", "r²SCAN DFPT permittivity and Born charges with their ground state (8 atoms, 5×5×5 k-mesh, 8×8×8 k-mesh for the density and further k-points of its own for the field's response): 75 s on 16 vCPUs (AMD EPYC).", "phono3py and FourPhonon, phonon Boltzmann transport with three-phonon scattering and randomly sampled four-phonon processes, after a fit of force constants to given forces (8 atoms, 1,078 three-phonon q-points): 3.1 min on 16 vCPUs (Intel Xeon).", "Together these used 6.1 vCPU-hours."]}}